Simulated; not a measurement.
{"formula": "C5H2N4", "space_group": "Pca2_1", "property": "electric field gradients and quadrupole couplings", "method": {"name": "r²SCAN+rVV10", "program": "dft", "known_error": "In our tests on 74 crystals, 83 quadrupole couplings of various elements lay typically 10% from the measured ones, and within 25% four times in five, though small ones can be far off."}, "notes": ["The gradients are for atoms at rest. Vzz is the tensor's principal value of largest size. A coupling is the size of eQVzz/h, for the isotope's tabulated quadrupole moment Q (Stone, IAEA, INDC(NDS)-0833, 2021). A site's number counts its element's sites in the structure's order.", "Our tests had no ²H, and no ¹⁴N in a molecule. Where water or a CH₃, NH₃ or NH₄ group turns, a measured coupling is an average, and can be far smaller.", "The remaining notes are on the crystal's structure and ground state.", "In a crystal of molecules, the gap in r²SCAN+rVV10 was typically 35 to 45% narrower than by G₀W₀ in our tests."], "caution": "Some of these results are doubtful; see the notes after them.", "structure": {"cell": {"a": 13.097, "b": 5.719, "c": 6.873}, "sites": [["C", "4a", 0.0067, 0.0107, -0.0044], ["C", "4a", 0.0768, 0.4102, 0.1723], ["C", "4a", 0.1124, 0.0532, 0], ["C", "4a", 0.1509, 0.2513, 0.0931], ["C", "4a", 0.1745, 0.8849, 0.9091], ["H", "4a", 0.1947, 0.198, 0.5658], ["H", "4a", 0.2336, 0.4604, 0.6807], ["N", "4a", 0.0149, 0.5313, 0.2363], ["N", "4a", 0.0796, 0.0314, 0.4911], ["N", "4a", 0.2214, 0.7428, 0.829], ["N", "4a", 0.2481, 0.3049, 0.1162]], "relaxed_in": "r²SCAN+rVV10", "starting_structure": "a measured one from the Crystallography Open Database"}, "values": {"sites": {"C1": {"Vzz_1e21_V_per_m2": -3.31, "asymmetry": 0.04}, "C2": {"Vzz_1e21_V_per_m2": -3.01, "asymmetry": 0.04}, "C3": {"Vzz_1e21_V_per_m2": -2.62, "asymmetry": 0.45}, "C4": {"Vzz_1e21_V_per_m2": 2.04, "asymmetry": 0.96}, "C5": {"Vzz_1e21_V_per_m2": -3.27, "asymmetry": 0.05}, "H1": {"Vzz_1e21_V_per_m2": 2.81, "asymmetry": 0.17, "isotope": "2H", "quadrupole_coupling_size_MHz": 0.194, "highest_NQR_line_MHz": 0.154}, "H2": {"Vzz_1e21_V_per_m2": 2.99, "asymmetry": 0.18, "isotope": "2H", "quadrupole_coupling_size_MHz": 0.206, "highest_NQR_line_MHz": 0.164}, "N1": {"Vzz_1e21_V_per_m2": -9.01, "asymmetry": 0.03, "Vzz_axis": "towards a neighbouring C", "isotope": "14N", "quadrupole_coupling_size_MHz": 4.45, "highest_NQR_line_MHz": 3.38}, "N2": {"Vzz_1e21_V_per_m2": -6.83, "asymmetry": 0.61, "Vzz_axis": "towards a neighbouring C", "isotope": "14N", "quadrupole_coupling_size_MHz": 3.37, "highest_NQR_line_MHz": 3.04}, "N3": {"Vzz_1e21_V_per_m2": -7.12, "asymmetry": 0.49, "Vzz_axis": "towards a neighbouring C", "isotope": "14N", "quadrupole_coupling_size_MHz": 3.52, "highest_NQR_line_MHz": 3.07}, "N4": {"Vzz_1e21_V_per_m2": -4.89, "asymmetry": 0.79, "Vzz_axis": "at 89° to the line to its nearest atom, an H", "isotope": "14N", "quadrupole_coupling_size_MHz": 2.42, "highest_NQR_line_MHz": 2.29}}}, "ground_state": {"method": "r²SCAN+rVV10", "program": "dft", "energy_above_hull_meV_per_atom": 398, "magnetic_order": "none"}, "notes_on_the_results": {"notes": ["By Löwdin's projections, N1's p orbital along the axis of Vzz holds 1.50 electrons, and the two across it 1.06 each on average; N2's p orbital along the axis of Vzz holds 1.47 electrons, and the two across it 1.14 each on average; N3's p orbital along the axis of Vzz holds 1.47 electrons, and the two across it 1.13 each on average. These counts move charge from anions to cations, so they compare only between sites with like neighbours, and to about 0.03 electron. In our tests such counts followed large changes of a gradient, but not always those of about 10%.", "Where the asymmetry is near 1, Vzz's sign and axis say little.", "The remaining notes are on the crystal's structure and ground state.", "Its volume ends 6% smaller than in the measured structure from which it began. The calculation leaves out thermal and zero-point expansion."]}, "run_times": {"this_property": ["r²SCAN+rVV10 single point with electric field gradients (44 atoms, 80 k-points): 24 s on 16 vCPUs (Intel Xeon).", "r²SCAN+rVV10 single point (44 atoms, 80 k-points): 31 s on 16 vCPUs (Intel Xeon).", "Together these used 15 vCPU-minutes."]}}